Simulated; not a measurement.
{"material": "amorphous Ti₀.₉Zr₀.₁O₂ on GaSb", "family": "amorphous insulators on silicon, germanium and other cubic channels", "design": {"channel": "GaSb", "host": "Ti", "guest": "Zr", "share": 0.1, "nitrogen": 0}, "what": "one periodic stack of amorphous Ti₀.₉Zr₀.₁O₂ and GaSb(001), with two interfaces", "formula": "Ga48Ti47Zr5O116Sb40", "method": "A stack is periodic, with two abrupt interfaces on GaSb(001), and has no native oxide, interlayer, hydrogen or fixed charge. Both of the channel's faces end in Ga. The insulator has just enough extra anions to take the electrons of the faces' cut bonds. The insulator was melted and quenched between the faces by the learned potential PET-MAD, with every mass set to 25 u, under restraints that keep the channel whole, its back bonds free of anions, the anions apart and the film unpolarised. Then r²SCAN relaxed it for up to about eight steps at one k-point, with the channel's inner planes held, and lined up the two sides by the potentials at their atoms. The insulator's edges are medians over 6 cells of the glass alone, which PET-MAD quenched and r²SCAN relaxed. They are from PBE0 with 1/ε∞ of exact exchange, in one snapshot of PET-MAD's zero-point and 300 K vibrations. The channel's edges are HSE06's at r²SCAN's lattice, with the valence edge raised as spin–orbit coupling raises r²SCAN's. The code is our DFT code, but for the channel's lattice and spin–orbit shift and the glass's ε∞, which are VASP's.", "check_against_measurements": {"summary": "This method failed its check, against internal photoemission from one group on 12 channels and photoemission from seven groups on silicon. Between channels, a change in the insulator's conduction edge over the channel's valence edge was 0.68 eV off (root mean square), where 0.5 was allowed and predicting no change gives 0.70. A change of insulator was 0.69 eV off for electrons, against 0.64, and 0.87 for holes, against 0.92. Without silica, both were about twice as far off as predicting no change. Against internal photoemission, the conduction edges of insulators other than silica lay 0.5 eV too low on silicon, on average, and 0.5 eV too high on germanium. Barriers for holes were 0.7 eV too high on average, and Al₂O₃'s and HfO₂'s on silicon 0.9 to 2.3 eV too high. Nine of the alloy channels weren't compared, SiGe among them. The channel's gap, which the barrier for electrons subtracts, is unchecked, as are the density, the permittivity and the bonds.", "properties": {}}, "caveats": ["The potential feels no long-range field, and it sets where the ions near the interface end up, and so the interface's dipole. Melting eight pairs again in r²SCAN moved their mean barriers by up to 0.7 eV, and the standard errors leave that out.", "A stack has a gap if r²SCAN gives it over 0.3 eV at its one k-point. The others are averaged in, and the mean is unsound if they are the majority.", "By our own rule, a cell is partly crystallised if its cations' strongest Bragg peak is over half a perfect crystal's. Glassy ones have 0.15 to 0.4 of it, and some lie between.", "The hybrid's gaps of these glasses can miss those of real films by about 2 eV either way. Silica's is 9.9 eV against a measured 8.9 (Afanas'ev and Stesmans, 2000)."], "this_stack": {"electron_barrier_ev": 0.263, "hole_barrier_ev": 4.056, "r2scan_gap_at_one_k_point_ev": 0.256}, "mean_of_all_stacks": {"electron_barrier_ev": 0.748, "hole_barrier_ev": 3.571, "percent_with_a_gap": 90.0}, "partly_crystallised": false, "strongest_bragg_peak_of_the_cations": 0.15, "mean_atom_of_the_channel_faces": {"bonds_to_insulator_anions": 2.062, "bonds_to_insulator_cations": 0.062, "bonds_along_the_face": 0.0, "share_with_under_four_bonds": 0.0}, "largest_force_left_ev_angstrom": 0.084, "quench_ps": 13.8, "structure_from_learned_potential": {"lattice_angstrom": [[12.272, 0.0, 0.0], [0.0, 12.272, 0.0], [0.0, 0.0, 32.915]], "sites_fractional": [["Ga", 0.0179, 0.0132, 0.4582], ["Ga", 0.2117, 0.2213, 0.4639], ["Ga", 0.961, 0.4662, 0.4687], ["Ga", 0.2644, 0.7675, 0.47], ["Ga", 0.4609, 0.9665, 0.4699], ["Ga", 0.764, 0.2762, 0.4595], ["Ga", 0.5204, 0.5388, 0.4782], ["Ga", 0.7157, 0.7167, 0.4653], ["Sb", 0.1133, 0.3729, 0.4202], ["Sb", 0.3667, 0.1169, 0.4221], ["Sb", 0.1283, 0.8671, 0.4183], ["Sb", 0.3779, 0.6275, 0.4241], ["Sb", 0.6147, 0.3899, 0.4221], ["Sb", 0.8708, 0.1243, 0.417], ["Sb", 0.6142, 0.8702, 0.4221], ["Sb", 0.8631, 0.6114, 0.4196], ["Ga", 0.9979, 0.248, 0.3721], ["Ga", 0.2486, 0.9973, 0.3724], ["Ga", 0.9921, 0.7423, 0.3746], ["Ga", 0.2488, 0.498, 0.3761], ["Ga", 0.4973, 0.2502, 0.3764], ["Ga", 0.7445, 0.9946, 0.3741], ["Ga", 0.4968, 0.7472, 0.3735], ["Ga", 0.7435, 0.4943, 0.3718], ["Sb", 0.125, 0.125, 0.3262], ["Sb", 0.375, 0.375, 0.3262], ["Sb", 0.125, 0.625, 0.3262], ["Sb", 0.375, 0.875, 0.3262], ["Sb", 0.625, 0.125, 0.3262], ["Sb", 0.875, 0.375, 0.3262], ["Sb", 0.625, 0.625, 0.3262], ["Sb", 0.875, 0.875, 0.3262], ["Ga", 0.0, 0.0, 0.2796], ["Ga", 0.25, 0.25, 0.2796], ["Ga", 0.0, 0.5, 0.2796], ["Ga", 0.25, 0.75, 0.2796], ["Ga", 0.5, 0.0, 0.2796], ["Ga", 0.75, 0.25, 0.2796], ["Ga", 0.5, 0.5, 0.2796], ["Ga", 0.75, 0.75, 0.2796], ["Sb", 0.125, 0.375, 0.233], ["Sb", 0.375, 0.125, 0.233], ["Sb", 0.125, 0.875, 0.233], ["Sb", 0.375, 0.625, 0.233], ["Sb", 0.625, 0.375, 0.233], ["Sb", 0.875, 0.125, 0.233], ["Sb", 0.625, 0.875, 0.233], ["Sb", 0.875, 0.625, 0.233], ["Ga", 0.0, 0.25, 0.1864], ["Ga", 0.25, 0.0, 0.1864], ["Ga", 0.0, 0.75, 0.1864], ["Ga", 0.25, 0.5, 0.1864], ["Ga", 0.5, 0.25, 0.1864], ["Ga", 0.75, 0.0, 0.1864], ["Ga", 0.5, 0.75, 0.1864], ["Ga", 0.75, 0.5, 0.1864], ["Sb", 0.125, 0.125, 0.1398], ["Sb", 0.375, 0.375, 0.1398], ["Sb", 0.125, 0.625, 0.1398], ["Sb", 0.375, 0.875, 0.1398], ["Sb", 0.625, 0.125, 0.1398], ["Sb", 0.875, 0.375, 0.1398], ["Sb", 0.625, 0.625, 0.1398], ["Sb", 0.875, 0.875, 0.1398], ["Ga", 0.9945, 0.0029, 0.0922], ["Ga", 0.2469, 0.2526, 0.0924], ["Ga", 0.9903, 0.5061, 0.093], ["Ga", 0.2595, 0.7441, 0.0947], ["Ga", 0.4948, 0.0043, 0.0943], ["Ga", 0.7495, 0.2516, 0.0903], ["Ga", 0.504, 0.493, 0.0897], ["Ga", 0.7487, 0.7494, 0.0902], ["Sb", 0.1091, 0.3749, 0.0494], ["Sb", 0.3725, 0.1261, 0.0462], ["Sb", 0.1297, 0.8714, 0.0534], ["Sb", 0.3915, 0.6414, 0.0451], ["Sb", 0.6455, 0.3878, 0.0421], ["Sb", 0.8756, 0.1238, 0.0412], ["Sb", 0.6194, 0.884, 0.0473], ["Sb", 0.8776, 0.6269, 0.0391], ["Ga", 0.9703, 0.2785, 0.9956], ["Ga", 0.26, 0.9733, 0.0044], ["Ga", 0.0439, 0.7321, 0.0022], ["Ga", 0.2323, 0.5256, 0.0163], ["Ga", 0.5418, 0.2249, 0.0081], ["Ga", 0.723, 0.0191, 0.9976], ["Ga", 0.4771, 0.8149, 0.9926], ["Ga", 0.8338, 0.4925, 0.9755], ["O", 0.9428, 0.8199, 0.5766], ["Ti", 0.065, 0.9227, 0.9222], ["Ti", 0.7771, 0.4873, 0.586], ["Ti", 0.3806, 0.1561, 0.6073], ["O", 0.5558, 0.8235, 0.9449], ["O", 0.9441, 0.9301, 0.7351], ["Ti", 0.1415, 0.5582, 0.6402], ["O", 0.5242, 0.0078, 0.5177], ["O", 0.2294, 0.8462, 0.5737], ["Ti", 0.8974, 0.3005, 0.8418], ["O", 0.639, 0.8185, 0.8122], ["O", 0.6794, 0.1849, 0.4906], ["Ti", 0.5351, 0.5163, 0.807], ["Ti", 0.6562, 0.0772, 0.5248], ["O", 0.1552, 0.1574, 0.873], ["O", 0.3531, 0.8752, 0.4975], ["O", 0.491, 0.665, 0.7952], ["Ti", 0.7389, 0.706, 0.8378], ["O", 0.6857, 0.6947, 0.6262], ["O", 0.5988, 0.6508, 0.7171], ["O", 0.7613, 0.9762, 0.5156], ["O", 0.264, 0.1299, 0.6495], ["O", 0.9123, 0.5196, 0.7366], ["O", 0.3334, 0.3866, 0.7076], ["O", 0.3488, 0.8757, 0.9812], ["Ti", 0.2306, 0.1367, 0.7105], ["Zr", 0.0013, 0.7129, 0.8436], ["O", 0.2747, 0.3281, 0.8458], ["Ti", 0.4679, 0.3647, 0.728], ["Ti", 0.7582, 0.5181, 0.8844], ["O", 0.0788, 0.6602, 0.8927], ["O", 0.6514, 0.5354, 0.5671], ["O", 0.616, 0.1154, 0.9753], ["O", 0.3036, 0.6053, 0.8532], ["O", 0.8388, 0.2284, 0.6322], ["O", 0.8645, 0.7848, 0.8129], ["Zr", 0.5305, 0.1212, 0.9191], ["O", 0.5459, 0.4279, 0.689], ["O", 0.9384, 0.1556, 0.5511], ["O", 0.3125, 0.4133, 0.9924], ["O", 0.7293, 0.5216, 0.9366], ["O", 0.6079, 0.6551, 0.5], ["O", 0.4878, 0.8338, 0.743], ["O", 0.05, 0.2233, 0.6301], ["Ti", 0.8617, 0.4669, 0.6825], ["O", 0.9612, 0.0223, 0.9159], ["Zr", 0.6266, 0.5617, 0.6674], ["O", 0.8842, 0.3437, 0.7858], ["Ti", 0.0237, 0.0568, 0.7636], ["Ti", 0.0534, 0.0773, 0.5391], ["O", 0.8121, 0.3586, 0.5634], ["Ti", 0.3631, 0.8894, 0.5571], ["O", 0.7974, 0.6117, 0.6848], ["O", 0.0723, 0.2049, 0.7886], ["O", 0.7708, 0.9613, 0.8604], ["Ti", 0.0131, 0.3037, 0.7498], ["O", 0.8384, 0.7735, 0.4914], ["Ti", 0.0905, 0.8206, 0.5958], ["O", 0.3814, 0.6256, 0.6962], ["O", 0.8659, 0.8155, 0.657], ["O", 0.254, 0.2413, 0.9311], ["O", 0.6383, 0.4266, 0.7875], ["O", 0.7482, 0.9436, 0.9505], ["O", 0.522, 0.2292, 0.8746], ["O", 0.0258, 0.341, 0.8614], ["O", 0.5239, 0.0375, 0.7948], ["O", 0.3751, 0.0254, 0.5807], ["O", 0.9528, 0.5147, 0.9394], ["O", 0.1503, 0.7666, 0.8174], ["O", 0.8441, 0.3524, 0.9903], ["O", 0.7528, 0.7992, 0.7422], ["Zr", 0.3178, 0.7026, 0.8072], ["Ti", 0.661, 0.8802, 0.9149], ["O", 0.8564, 0.6183, 0.8613], ["O", 0.4497, 0.4652, 0.5181], ["O", 0.2315, 0.4854, 0.5507], ["Ti", 0.0741, 0.3388, 0.6613], ["Ti", 0.204, 0.1685, 0.8179], ["O", 0.8682, 0.3589, 0.4815], ["O", 0.0705, 0.9912, 0.5888], ["O", 0.7166, 0.762, 0.8864], ["O", 0.3544, 0.1397, 0.8263], ["Ti", 0.3055, 0.4659, 0.871], ["O", 0.0229, 0.878, 0.8668], ["Ti", 0.4263, 0.1272, 0.7698], ["Ti", 0.4257, 0.2792, 0.8378], ["O", 0.1371, 0.6128, 0.9809], ["O", 0.8793, 0.1602, 0.8542], ["O", 0.2685, 0.6331, 0.6271], ["Ti", 0.6355, 0.9672, 0.8238], ["Ti", 0.356, 0.3424, 0.9502], ["Ti", 0.4398, 0.9194, 0.7019], ["O", 0.0866, 0.8469, 0.6494], ["O", 0.9432, 0.9953, 0.8055], ["O", 0.0301, 0.818, 0.9565], ["O", 0.4984, 0.2014, 0.7198], ["O", 0.8665, 0.6068, 0.5918], ["O", 0.3846, 0.0641, 0.924], ["Ti", 0.3885, 0.6902, 0.6462], ["O", 0.1905, 0.6927, 0.5087], ["Ti", 0.2431, 0.0851, 0.9171], ["Ti", 0.5934, 0.7435, 0.7584], ["O", 0.9348, 0.0384, 0.6625], ["Ti", 0.8239, 0.74, 0.6085], ["O", 0.4711, 0.2723, 0.7856], ["O", 0.0295, 0.5937, 0.803], ["Ti", 0.1918, 0.9021, 0.8369], ["Ti", 0.1174, 0.2957, 0.9027], ["Ti", 0.7779, 0.4528, 0.7676], ["Ti", 0.5819, 0.1325, 0.681], ["Ti", 0.8543, 0.8694, 0.5294], ["O", 0.1298, 0.0391, 0.7201], ["Ti", 0.8367, 0.8998, 0.7752], ["O", 0.7933, 0.384, 0.8656], ["O", 0.1734, 0.155, 0.5683], ["O", 0.7485, 0.4569, 0.6404], ["O", 0.7564, 0.6099, 0.7776], ["O", 0.362, 0.0348, 0.7241], ["O", 0.1757, 0.4462, 0.9077], ["O", 0.9929, 0.4815, 0.6531], ["Ti", 0.085, 0.5583, 0.9305], ["Zr", 0.5993, 0.6904, 0.5721], ["Ti", 0.8211, 0.2184, 0.5788], ["O", 0.2062, 0.9486, 0.8904], ["O", 0.3769, 0.2804, 0.5798], ["Ti", 0.8416, 0.6722, 0.7329], ["O", 0.7467, 0.4135, 0.718], ["Ti", 0.0643, 0.579, 0.7518], ["O", 0.1335, 0.2598, 0.7049], ["O", 0.7365, 0.7924, 0.564], ["O", 0.5084, 0.1639, 0.6346], ["Ti", 0.339, 0.385, 0.5393], ["O", 0.986, 0.7062, 0.7321], ["O", 0.2748, 0.1873, 0.7609], ["O", 0.4775, 0.26, 0.9573], ["O", 0.1791, 0.4185, 0.6338], ["O", 0.4335, 0.4866, 0.7611], ["O", 0.6488, 0.576, 0.8489], ["O", 0.1136, 0.1154, 0.4862], ["O", 0.0225, 0.5283, 0.5137], ["O", 0.5603, 0.988, 0.6847], ["O", 0.0902, 0.658, 0.5927], ["O", 0.385, 0.8372, 0.6616], ["O", 0.9848, 0.9578, 0.5111], ["Ti", 0.9043, 0.0136, 0.8629], ["O", 0.4495, 0.4377, 0.8407], ["O", 0.3286, 0.8598, 0.8236], ["O", 0.5069, 0.6147, 0.626], ["Ti", 0.1362, 0.1085, 0.6159], ["O", 0.6973, 0.1385, 0.5733], ["O", 0.0345, 0.2689, 0.944], ["Ti", 0.303, 0.5299, 0.7238], ["O", 0.1615, 0.0246, 0.8049], ["O", 0.7318, 0.999, 0.7829], ["Ti", 0.1317, 0.5904, 0.5403], ["O", 0.4599, 0.7848, 0.5735], ["O", 0.9369, 0.1504, 0.7363], ["O", 0.2851, 0.2987, 0.5018], ["O", 0.0904, 0.4231, 0.7549], ["O", 0.5833, 0.9936, 0.8829], ["Ti", 0.8682, 0.1658, 0.6811], ["O", 0.9359, 0.3212, 0.6959], ["O", 0.7273, 0.1461, 0.6926], ["O", 0.1627, 0.5634, 0.6963], ["O", 0.3911, 0.449, 0.9138], ["O", 0.1684, 0.0242, 0.9592], ["Ti", 0.9657, 0.9009, 0.6784], ["O", 0.233, 0.6115, 0.7658]]}, "structure_after_r2scan": {"lattice_angstrom": [[12.272, 0.0, 0.0], [0.0, 12.272, 0.0], [0.0, 0.0, 32.915]], "sites_fractional": [["Ga", 0.0206, 0.0204, 0.4543], ["Ga", 0.2215, 0.2304, 0.462], ["Ga", 0.966, 0.4686, 0.467], ["Ga", 0.2659, 0.7773, 0.471], ["Ga", 0.4677, 0.9757, 0.4712], ["Ga", 0.7689, 0.2784, 0.4625], ["Ga", 0.5296, 0.5454, 0.4781], ["Ga", 0.7254, 0.7222, 0.4647], ["Sb", 0.117, 0.3765, 0.4194], ["Sb", 0.3712, 0.1195, 0.4219], ["Sb", 0.1306, 0.8703, 0.4178], ["Sb", 0.3811, 0.6343, 0.4265], ["Sb", 0.6184, 0.391, 0.4244], ["Sb", 0.87, 0.1303, 0.4169], ["Sb", 0.6174, 0.8746, 0.4238], ["Sb", 0.8648, 0.612, 0.419], ["Ga", 0.9999, 0.2507, 0.3714], ["Ga", 0.2515, 0.9994, 0.3718], ["Ga", 0.9933, 0.7435, 0.3741], ["Ga", 0.2526, 0.5022, 0.3759], ["Ga", 0.5004, 0.2535, 0.3761], ["Ga", 0.7464, 0.9973, 0.3738], ["Ga", 0.499, 0.7507, 0.374], ["Ga", 0.7434, 0.494, 0.3715], ["Sb", 0.125, 0.125, 0.3262], ["Sb", 0.375, 0.375, 0.3262], ["Sb", 0.125, 0.625, 0.3262], ["Sb", 0.375, 0.875, 0.3262], ["Sb", 0.625, 0.125, 0.3262], ["Sb", 0.875, 0.375, 0.3262], ["Sb", 0.625, 0.625, 0.3262], ["Sb", 0.875, 0.875, 0.3262], ["Ga", 0.0, 0.0, 0.2796], ["Ga", 0.25, 0.25, 0.2796], ["Ga", 0.0, 0.5, 0.2796], ["Ga", 0.25, 0.75, 0.2796], ["Ga", 0.5, 0.0, 0.2796], ["Ga", 0.75, 0.25, 0.2796], ["Ga", 0.5, 0.5, 0.2796], ["Ga", 0.75, 0.75, 0.2796], ["Sb", 0.125, 0.375, 0.233], ["Sb", 0.375, 0.125, 0.233], ["Sb", 0.125, 0.875, 0.233], ["Sb", 0.375, 0.625, 0.233], ["Sb", 0.625, 0.375, 0.233], ["Sb", 0.875, 0.125, 0.233], ["Sb", 0.625, 0.875, 0.233], ["Sb", 0.875, 0.625, 0.233], ["Ga", 0.0, 0.25, 0.1864], ["Ga", 0.25, 0.0, 0.1864], ["Ga", 0.0, 0.75, 0.1864], ["Ga", 0.25, 0.5, 0.1864], ["Ga", 0.5, 0.25, 0.1864], ["Ga", 0.75, 0.0, 0.1864], ["Ga", 0.5, 0.75, 0.1864], ["Ga", 0.75, 0.5, 0.1864], ["Sb", 0.125, 0.125, 0.1398], ["Sb", 0.375, 0.375, 0.1398], ["Sb", 0.125, 0.625, 0.1398], ["Sb", 0.375, 0.875, 0.1398], ["Sb", 0.625, 0.125, 0.1398], ["Sb", 0.875, 0.375, 0.1398], ["Sb", 0.625, 0.625, 0.1398], ["Sb", 0.875, 0.875, 0.1398], ["Ga", 0.9965, 0.0014, 0.0923], ["Ga", 0.2499, 0.2504, 0.0925], ["Ga", 0.9926, 0.5042, 0.0921], ["Ga", 0.2604, 0.7442, 0.0948], ["Ga", 0.4964, 0.0031, 0.0945], ["Ga", 0.7524, 0.2514, 0.0903], ["Ga", 0.508, 0.4909, 0.0905], ["Ga", 0.7521, 0.7473, 0.0902], ["Sb", 0.1144, 0.3729, 0.0482], ["Sb", 0.3782, 0.127, 0.0452], ["Sb", 0.1343, 0.8733, 0.0521], ["Sb", 0.3968, 0.6411, 0.0457], ["Sb", 0.6505, 0.3902, 0.0417], ["Sb", 0.8823, 0.1254, 0.0405], ["Sb", 0.6231, 0.8821, 0.0479], ["Sb", 0.8841, 0.6267, 0.0364], ["Ga", 0.9825, 0.276, 0.9929], ["Ga", 0.2706, 0.9727, 0.0046], ["Ga", 0.0545, 0.7317, 0.001], ["Ga", 0.2416, 0.5214, 0.0171], ["Ga", 0.5485, 0.2249, 0.0089], ["Ga", 0.7297, 0.0171, 0.9997], ["Ga", 0.481, 0.8077, 0.9944], ["Ga", 0.8478, 0.4898, 0.9738], ["O", 0.9636, 0.8253, 0.5732], ["Ti", 0.0858, 0.9223, 0.9204], ["Ti", 0.7837, 0.4867, 0.5827], ["Ti", 0.413, 0.1783, 0.6094], ["O", 0.5619, 0.8152, 0.9461], ["O", 0.9716, 0.9267, 0.7311], ["Ti", 0.1606, 0.5493, 0.6381], ["O", 0.5194, 0.0156, 0.5229], ["O", 0.2605, 0.8472, 0.5753], ["Ti", 0.9251, 0.3022, 0.8384], ["O", 0.6612, 0.8203, 0.8106], ["O", 0.6895, 0.189, 0.498], ["Ti", 0.5582, 0.5201, 0.8039], ["Ti", 0.6627, 0.0745, 0.528], ["O", 0.1804, 0.1586, 0.8697], ["O", 0.3576, 0.8854, 0.4986], ["O", 0.5154, 0.6684, 0.791], ["Ti", 0.7593, 0.7135, 0.8382], ["O", 0.7097, 0.7004, 0.6234], ["O", 0.623, 0.657, 0.713], ["O", 0.7622, 0.9743, 0.5128], ["O", 0.3058, 0.1551, 0.65], ["O", 0.9374, 0.5148, 0.7319], ["O", 0.3625, 0.3869, 0.7049], ["O", 0.3561, 0.873, 0.9811], ["Ti", 0.2606, 0.1445, 0.7075], ["Zr", 0.0232, 0.7128, 0.8429], ["O", 0.303, 0.334, 0.846], ["Ti", 0.4972, 0.3712, 0.7266], ["Ti", 0.7797, 0.5172, 0.8806], ["O", 0.098, 0.657, 0.8915], ["O", 0.6541, 0.5395, 0.5716], ["O", 0.6254, 0.1151, 0.9766], ["O", 0.3295, 0.6084, 0.8515], ["O", 0.8771, 0.2374, 0.6278], ["O", 0.8861, 0.787, 0.8121], ["Zr", 0.5514, 0.1222, 0.9192], ["O", 0.5727, 0.4393, 0.6883], ["O", 0.9425, 0.1638, 0.547], ["O", 0.3261, 0.4126, 0.9915], ["O", 0.7489, 0.5196, 0.9321], ["O", 0.6224, 0.66, 0.5029], ["O", 0.5222, 0.8458, 0.7395], ["O", 0.0947, 0.1936, 0.6323], ["Ti", 0.8852, 0.4614, 0.6781], ["O", 0.9802, 0.021, 0.9131], ["Zr", 0.6494, 0.5714, 0.6621], ["O", 0.9109, 0.3412, 0.7823], ["Ti", 0.0505, 0.0544, 0.7581], ["Ti", 0.0613, 0.0898, 0.5344], ["O", 0.7978, 0.3534, 0.5607], ["Ti", 0.384, 0.9082, 0.5555], ["O", 0.8182, 0.6051, 0.6819], ["O", 0.0977, 0.2015, 0.7847], ["O", 0.7948, 0.9699, 0.8559], ["Ti", 0.0418, 0.3037, 0.7466], ["O", 0.8528, 0.7799, 0.4887], ["Ti", 0.1144, 0.8208, 0.5917], ["O", 0.3983, 0.6297, 0.6981], ["O", 0.8922, 0.8012, 0.6547], ["O", 0.2722, 0.2397, 0.9298], ["O", 0.6579, 0.4322, 0.781], ["O", 0.7531, 0.9423, 0.9516], ["O", 0.542, 0.2315, 0.8746], ["O", 0.0525, 0.3446, 0.8578], ["O", 0.5528, 0.0455, 0.7944], ["O", 0.3546, 0.0516, 0.5841], ["O", 0.9723, 0.5124, 0.939], ["O", 0.1746, 0.764, 0.8166], ["O", 0.8567, 0.3465, 0.9837], ["O", 0.7787, 0.7971, 0.7402], ["Zr", 0.3393, 0.7007, 0.8044], ["Ti", 0.6659, 0.8756, 0.9173], ["O", 0.8766, 0.6231, 0.8611], ["O", 0.4575, 0.4756, 0.5193], ["O", 0.2372, 0.4948, 0.5496], ["Ti", 0.0993, 0.3227, 0.6566], ["Ti", 0.2284, 0.1641, 0.8147], ["O", 0.8724, 0.3651, 0.4831], ["O", 0.1062, 0.9968, 0.5802], ["O", 0.7341, 0.7677, 0.8862], ["O", 0.3795, 0.1438, 0.8241], ["Ti", 0.33, 0.4696, 0.871], ["O", 0.0445, 0.8782, 0.8643], ["Ti", 0.4544, 0.1336, 0.7689], ["Ti", 0.4506, 0.2844, 0.8371], ["O", 0.1507, 0.6126, 0.9803], ["O", 0.9124, 0.1611, 0.8503], ["O", 0.2861, 0.6308, 0.6275], ["Ti", 0.6628, 0.969, 0.8224], ["Ti", 0.3715, 0.3448, 0.9491], ["Ti", 0.4668, 0.9287, 0.6988], ["O", 0.1084, 0.8557, 0.6444], ["O", 0.9708, 0.9939, 0.8013], ["O", 0.0487, 0.8176, 0.9539], ["O", 0.5273, 0.2087, 0.7178], ["O", 0.8805, 0.6032, 0.585], ["O", 0.4053, 0.063, 0.9229], ["Ti", 0.4004, 0.6954, 0.6486], ["O", 0.1869, 0.7104, 0.5111], ["Ti", 0.264, 0.085, 0.9156], ["Ti", 0.6192, 0.7472, 0.755], ["O", 0.9364, 0.0297, 0.6581], ["Ti", 0.8485, 0.738, 0.6034], ["O", 0.4983, 0.2764, 0.7844], ["O", 0.0469, 0.594, 0.8016], ["Ti", 0.2176, 0.9, 0.8348], ["Ti", 0.1393, 0.2962, 0.9008], ["Ti", 0.8043, 0.4478, 0.7634], ["Ti", 0.6098, 0.1433, 0.6781], ["Ti", 0.8682, 0.8763, 0.5262], ["O", 0.161, 0.0437, 0.7168], ["Ti", 0.8639, 0.899, 0.7727], ["O", 0.8171, 0.3847, 0.8602], ["O", 0.1762, 0.1774, 0.5588], ["O", 0.7679, 0.4568, 0.6376], ["O", 0.7862, 0.605, 0.7734], ["O", 0.3917, 0.0408, 0.7229], ["O", 0.1996, 0.4452, 0.9077], ["O", 0.0134, 0.4746, 0.6474], ["Ti", 0.1043, 0.5561, 0.9303], ["Zr", 0.6161, 0.7026, 0.5694], ["Ti", 0.8286, 0.2173, 0.5769], ["O", 0.2276, 0.9488, 0.8877], ["O", 0.3879, 0.2958, 0.5809], ["Ti", 0.8645, 0.6685, 0.7295], ["O", 0.7776, 0.3994, 0.7149], ["Ti", 0.0865, 0.5777, 0.7509], ["O", 0.161, 0.2662, 0.7042], ["O", 0.7565, 0.7971, 0.5619], ["O", 0.548, 0.1883, 0.6311], ["Ti", 0.3463, 0.3954, 0.5382], ["O", 0.0091, 0.7028, 0.7306], ["O", 0.3018, 0.1914, 0.7591], ["O", 0.4911, 0.2608, 0.9567], ["O", 0.2022, 0.4101, 0.6315], ["O", 0.4495, 0.4883, 0.7605], ["O", 0.6726, 0.5812, 0.8452], ["O", 0.1172, 0.1243, 0.4821], ["O", 0.0275, 0.5341, 0.512], ["O", 0.5819, 0.9991, 0.6776], ["O", 0.1055, 0.6608, 0.593], ["O", 0.4004, 0.8439, 0.6619], ["O", 0.9914, 0.9669, 0.5083], ["Ti", 0.9313, 0.0145, 0.8595], ["O", 0.4786, 0.4415, 0.8397], ["O", 0.3531, 0.8577, 0.8208], ["O", 0.5219, 0.6371, 0.6258], ["Ti", 0.1934, 0.1028, 0.6024], ["O", 0.7159, 0.1206, 0.5773], ["O", 0.0538, 0.2684, 0.941], ["Ti", 0.3212, 0.5255, 0.7224], ["O", 0.1895, 0.0216, 0.802], ["O", 0.7567, 0.9956, 0.7792], ["Ti", 0.1345, 0.597, 0.5389], ["O", 0.488, 0.8111, 0.5696], ["O", 0.964, 0.147, 0.731], ["O", 0.2968, 0.3086, 0.5003], ["O", 0.1162, 0.4227, 0.7557], ["O", 0.6043, 0.9915, 0.8834], ["Ti", 0.8954, 0.1654, 0.6764], ["O", 0.9664, 0.3185, 0.6925], ["O", 0.7542, 0.1569, 0.6889], ["O", 0.1815, 0.5554, 0.6941], ["O", 0.4149, 0.452, 0.9134], ["O", 0.1852, 0.0234, 0.9565], ["Ti", 0.984, 0.8982, 0.6738], ["O", 0.2499, 0.6089, 0.7643]]}, "definitions": "The barrier for holes is the channel's valence edge less the insulator's, and that for electrons is the insulator's conduction edge less the channel's. By our own rule, the glass's valence edge passes over one filled level for every 20 anions, which in oxides usually puts it 0.2 to 0.7 eV under the highest, and with nitrogen can put it further. Its conduction edge passes over up to as many empty levels that are spread over fewer than ten atoms.", "run_times": ["r²SCAN and HSE06 on the channel's crystal in our DFT code (8 atoms): 64 s on 16 vCPUs (AMD EPYC).", "melt, quench and vibrations of the glass with PET-MAD, 6 runs (102 atoms): 1,871 to 3,181 s each on 4 vCPUs (AMD EPYC).", "r²SCAN relaxation of the glass in our DFT code, 6 runs (102 atoms): 281 to 571 s each on 16 vCPUs (AMD EPYC, Intel Xeon).", "levels of the glass in our DFT code, once with HSE06 and twice with dielectric-dependent PBE0, 6 runs (102 atoms): 290 to 470 s each on 16 vCPUs (AMD EPYC, Intel Xeon).", "melt and quench of the insulator on the channel with PET-MAD, 10 runs (256 atoms): 940 to 3,460 s each on 16 vCPUs (AMD EPYC, Intel Xeon).", "r²SCAN relaxation of the stack in our DFT code, 10 runs (256 atoms): 298 to 806 s each on 16 vCPUs (AMD EPYC, Intel Xeon)."]}